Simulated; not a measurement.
{"formula": "CsTlPdBr4", "space_group": "Pmmm", "property": "relaxed structure and formation energy", "method": {"name": "r²SCAN+rVV10", "program": "our DFT code"}, "notes": ["A learned potential took the relaxation's first steps, and DFT finished it. No distortion of lower symmetry was looked for, except any that an order of spins or orbitals brings, so the crystal may be unstable against one.", "The values with spin–orbit coupling rest on a further run, with no atom moved. All the others leave it out. In our tests on six compounds, our DFT code and VASP differed by 0.01 eV per atom on average in the coupling's effect on the formation energy.", "The hull is built from a list of measured and predicted phases of these elements, in the same method. Most of those were relaxed by a learned potential and then loosely by DFT, which in a few left the potential's cell as it was.", "In our tests the cohesive energies of 22 transition metals missed by 0.4 eV per atom on average, and a compound carries its elements' errors in proportion.", "Without spin–orbit coupling, which lowers free atoms of Tl, Pb, Bi and Po, the cohesive energy is too high.", "The formation energy is relative to bcc Cs, hcp Tl, fcc Pd (ferromagnetic in r²SCAN+rVV10, unlike the real metal; the moments lower that metal by about 10 meV per Pd atom) and solid Br₂.", "Our list of phases has no other structure of this formula, so none was compared.", "In our tests on compounds of Rh, Ir, Pd, Pt or Au with oxygen or a halogen, the gap in r²SCAN+rVV10 was typically 30 to 50% narrower than HSE06's, which may itself be too wide."], "values": {"formation_energy_eV_per_atom": -1.034, "energy_above_hull_meV_per_atom": 36, "cohesive_energy_eV_per_atom": 2.96, "band_gap_eV": 1.36, "gap_is_direct": false, "least_direct_gap_eV": 1.42, "density_g_per_cm3": 4.89, "volume_Å3_per_atom": 37.04, "magnetic_order": "none", "formation_energy_with_spin_orbit_eV_per_atom": -1.006, "band_gap_with_spin_orbit_eV": 1.27, "least_direct_gap_with_spin_orbit_eV": 1.38, "dimensions_of_bonding": 3, "is_polar": false, "nearest_neighbours_Å": {"Pd–Br": 2.46, "Tl–Br": 3.41, "Cs–Br": 3.61}, "neighbours": {"Cs": "8 Br at 3.61 Å [distorted CsBr₈ cube]", "Tl": "8 Br at 3.41 Å [distorted TlBr₈ cube]", "Pd": "4 Br at 2.46 Å [PdBr₄ square]", "Br": "1 Pd at 2.46 Å, 2 Tl at 3.41 Å and 2 Cs at 3.61 Å"}, "lowest_mixture_of_other_formulas": [{"formula": "CsPdBr3", "space_group": "Pm-3m", "share_of_atoms": 0.714, "formation_energy_eV_per_atom": -1.116, "structure_is_from": "the Materials Project"}, {"formula": "TlBr", "space_group": "Pm-3m", "share_of_atoms": 0.286, "formation_energy_eV_per_atom": -0.954, "structure_is_from": "the Materials Project"}], "energy_above_that_mixture_meV_per_atom": 36}, "structure": {"cell": {"a": 4.473, "b": 7.353, "c": 7.883}, "sites": [["Cs", "1a", 0, 0, 0], ["Tl", "1g", 0, 0.5, 0.5], ["Pd", "1d", 0.5, 0, 0.5], ["Br", "4v", 0.5, 0.2386, 0.282]], "relaxed_in": "r²SCAN+rVV10", "before_relaxation": {"source": "a calculated one from the Open Quantum Materials Database", "space_group": "Pmmm", "cell": {"a": 4.608, "b": 7.463, "c": 7.886}, "sites": [["Cs", "1a", 0, 0, 0], ["Tl", "1g", 0, 0.5, 0.5], ["Pd", "1d", 0.5, 0, 0.5], ["Br", "4v", 0.5, 0.2375, 0.281]]}}, "notes_on_the_results": {"notes": ["Through its 8 Br, Tl shares faces with 2 Tl, and edges with 4 Pd. Through its 4 Br, Pd shares edges with 4 Tl. That count leaves out Cs.", "No moments survive from a start with parallel spins.", "The band gap is indirect, from the zone-boundary point k = (0.5, 0.5, 0) to the zone-boundary point k = (0, 0.5, 0.5). The least direct gap lies at a point near k = (0.19, 0.5, 0.5). Here k is in the reciprocal axes of the conventional cell."], "on_the_method": {"known_error": "On compounds with a large volume per atom in our tests, it missed measured formation enthalpies by 0.06 eV per atom and volumes by 1.7% on average. Its competing phases and elements may have used any of our builds. Put on one zero, their energies agreed within 0.13 meV per atom in nine of ten, but about one magnetic run in fifty ended in another state."}}, "run_times": {"relaxation_and_ground_state": ["The learned potential PET-MAD, first guess at the structure, which DFT may not use (7 atoms): 12 s on 4 vCPUs (AMD EPYC).", "Our DFT code, r²SCAN+rVV10 single point, 2 runs (7 atoms): 8 s (24 k-points) and 14 s (45 k-points, spin-polarised) on 4 vCPUs (Intel Xeon).", "Our DFT code, r²SCAN+rVV10 relaxation (7 atoms, 45 k-points, 6 steps): 25 s on 4 vCPUs (Intel Xeon).", "Our DFT code, r²SCAN+rVV10 relaxation (7 atoms, 160 k-points, 2 steps): 7 s on 16 vCPUs (Intel Xeon).", "Our DFT code, r²SCAN+rVV10 single point with band energies, 3 runs (7 atoms, 45 k-points): from 17 s (bands at 14 k-points) to 30 s (bands at 69 k-points) on 4 vCPUs (Intel Xeon), summing to 67 s.", "Our DFT code, r²SCAN+rVV10+SOC single point with band energies (7 atoms, 24 k-points, bands at 15 k-points): 10 s on 16 vCPUs (Intel Xeon).", "Together these used 13 vCPU-minutes."]}}